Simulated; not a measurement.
{"formula": "Cu2MnSiTe4", "space_group": "I-42m", "property": "band gap and magnetic moments under pressure", "method": {"name": "r²SCAN+rVV10, from cells of slightly less and more volume with the shape and atoms relaxed, at 0 K", "program": "dft", "known_error": "In our tests of r²SCAN on nine mostly stiff crystals without moments, the gap's dE/d ln V was on average 1.0 eV from the measured one and its dE/dP 7 meV per GPa, though a soft crystal's error per GPa can be many times that, and those tests say nothing of a magnet's slopes."}, "notes": ["The slopes leave out spin–orbit coupling, which can change them.", "The remaining notes are on the crystal's structure and ground state.", "Without a U, the gap in r²SCAN+rVV10 of a compound with moments on an open d shell can be several times too narrow.", "With spin–orbit coupling a gap in r²SCAN+rVV10 is usually too narrow, so it needn't be nearer the real one than the gap without.", "r²SCAN+rVV10 can choose the wrong magnetic order, or give one to a crystal that really has none."], "caution": "Some of these results are doubtful; see the notes after them.", "structure": {"cell": {"a": 6.048, "c": 11.737}, "sites": [["Cu", "4d", 0, 0.5, 0.25], ["Mn", "2a", 0, 0, 0], ["Si", "2b", 0, 0, 0.5], ["Te", "8i", 0.2368, 0.2368, 0.3687]], "relaxed_in": "r²SCAN+rVV10", "starting_structure": "a calculated one from the Materials Project"}, "values": {"gap_slope_with_pressure_meV_per_GPa": -25.2, "gap_slope_with_log_volume_eV": 1.43, "least_direct_gap_slope_with_log_volume_eV": null, "log_moment_slope_with_log_volume": 0.12, "hydrostatic_bulk_modulus_GPa": 56.5}, "ground_state": {"method": "r²SCAN+rVV10", "program": "dft", "energy_above_hull_meV_per_atom": 23, "band_gap_eV": 0.8, "band_gap_with_spin_orbit_eV": 0.67, "magnetic_order": "antiferromagnetic"}, "notes_on_the_results": {"notes": ["With 2% less and more volume (steps of 0.02 in ln V), and the shape and atoms relaxed, in the same magnetic order, the pressure changes by +1.18 and −1.08 GPa, which is a bulk modulus of 56.5 GPa. Each 1% of volume changes a by 0.32% and c by 0.36%.", "The r²SCAN+rVV10 gap changes by −29 meV when squeezed and by +28 meV when stretched, so dE/d ln V is 1.43 eV and dE/dP is −25.2 meV per GPa.", "The least direct gap changes by +13 meV when squeezed and by −21 meV when stretched. Those make no single slope. The squeezed side alone gives a dE/d ln V of −0.63 eV and the stretched side −1.04, and neither counts as a result.", "The integral of the spin density's size, which is 0.62 μB per atom, changes by −0.24% when squeezed and by +0.23% when stretched, so d ln m/d ln V is 0.12."]}, "run_times": {"this_property": ["r²SCAN+rVV10 relaxation in a fixed cell, 7 runs (16 atoms, 98 k-points, spin-polarised): from 33 s (1 step) to 71 s (4 steps) on 16 vCPUs (AMD EPYC), summing to 6.5 min.", "r²SCAN+rVV10 single point with band energies, 3 runs (16 atoms, 98 k-points, spin-polarised): from 38 s (bands at 27 k-points) to 51 s (bands at 38 k-points) on 16 vCPUs (AMD EPYC), summing to 2.2 min.", "Together these used 2.3 vCPU-hours."]}}